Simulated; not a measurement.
{"formula": "VS2", "space_group": "Fmm2", "property": "piezoelectric response", "method": {"name": "r²SCAN+U+rVV10 (U = 1 eV on V), from the Berry phases and stresses of strained cells, the Born charges and the vibrations at Γ, at 0 K", "program": "dft", "known_error": "In our tests of r²SCAN on three crystals like wurtzite, d₃₃ was 2 to 20% from the measured one, and a soft crystal's coefficients, or those whose electrons' and atoms' parts largely cancel, can be much further off; none of those tests was on a magnet or was in r²SCAN+U+rVV10."}, "notes": ["The coefficients are the independent ones of one domain, in Voigt's notation, with x along a and y in the plane of a and b. e is for a held strain, and d for a free crystal. Both change sign in the inverted crystal.", "The remaining notes are on the crystal's structure and ground state.", "r²SCAN+rVV10 can choose the wrong magnetic order, or give one to a crystal that really has none."], "caution": "The crystal's structure or ground state is in some doubt; see the notes after the results.", "structure": {"cell": {"a": 3.181, "b": 12.305, "c": 5.487}, "sites": [["V", "4a", 0, 0, 0], ["S", "8c", 0, 0.1203, 0.3336]], "relaxed_in": "r²SCAN+rVV10", "starting_structure": "a calculated one from the Open Quantum Materials Database"}, "values": {"largest_longitudinal_e_C_per_m2": null, "largest_longitudinal_d_pC_per_N": null, "largest_shear_d_pC_per_N": null, "size_of_hydrostatic_d_pC_per_N": null, "largest_longitudinal_g_mV_m_per_N": null, "largest_thickness_coupling_k2_percent": null, "largest_shear_thickness_coupling_k2_percent": null, "largest_clamped_film_e31f_C_per_m2": null, "largest_harvesting_figure_GPa": null, "e_C_per_m2": null, "d_pC_per_N": null}, "ground_state": {"method": "r²SCAN+rVV10", "program": "dft", "energy_above_hull_meV_per_atom": 18, "magnetic_order": "antiferromagnetic"}, "notes_on_the_results": {"notes": ["No reliable coefficients were found. In r²SCAN+rVV10 the gap is under 0.3 eV, so the crystal was relaxed again in r²SCAN+U+rVV10, with a U of 1 eV on V. These results are for that crystal, and the structure that is given is the one from which it began. The new cell is 0.9% larger, and its gap on the k-mesh is 0.32 eV. With the atoms free, the lowest eigenvalue of the elastic constants, which counts a shear's constant twice, is −13.9 GPa, and still −10.2 GPa with the vibrations and strains stiffened by their likely error, so in this method the structure is mechanically unstable. The lowest eigenvalue belongs to the strain ε₄, with x along a and y in the plane of a and b. What the strained cells gave in r²SCAN+U+rVV10 follows. Those numbers are for a cell that is held in this shape, and don't count as results. Elastic constants, with the atoms free and no field: C₁₁ = 175, C₁₂ = 13.0, C₁₃ = 55.8, C₂₂ = 40.4, C₂₃ = 5.1, C₃₃ = 175, C₄₄ = −6.9, C₅₅ = 60.6 and C₆₆ = 19.6 GPa. Piezoelectric stress coefficients, with x along a and y in the plane of a and b: e₁₅ = 0.46, e₂₄ = −0.07, e₃₁ = 0.49, e₃₂ = 0.04 and e₃₃ = −0.46 C/m².", "The remaining notes are on the crystal's structure and ground state.", "The crystal's relaxation moved far from the starting structure.", "Calculated moments can open a gap as narrow as this crystal's in one that is really a metal, as r²SCAN's do in TaSe₂, though a real gap may also be wider."]}, "run_times": {"this_property": ["r²SCAN+U+rVV10 single point, 6 runs (6 atoms, spin-polarised): from 7 s (48 k-points, light settings) to 18 s (384 k-points) on 4 vCPUs (AMD EPYC), summing to 59 s.", "r²SCAN+U+rVV10 relaxation, 2 runs (6 atoms, spin-polarised): 10 s (432 k-points, 3 steps) and 12 s (200 k-points, 7 steps) on 16 vCPUs (AMD EPYC).", "r²SCAN+U+rVV10 search for the lowest filling of the orbitals (6 atoms, 30 k-points, spin-polarised, light settings): 14 s on 4 vCPUs (AMD EPYC).", "r²SCAN+U+rVV10 single point with band energies, 2 runs (6 atoms, 432 k-points, spin-polarised): 9 s (bands at 37 k-points) and 18 s (bands at 242 k-points) on 16 vCPUs (AMD EPYC).", "r²SCAN+U+rVV10 single point with band energies (6 atoms, 432 k-points, bands at 10 k-points, spin-polarised): 18 s on 4 vCPUs (AMD EPYC).", "r²SCAN+U+rVV10 finite-difference Γ-point phonons with their ground state (6 atoms, 432 k-points, spin-polarised): 88 s on 16 vCPUs (AMD EPYC).", "r²SCAN+U+rVV10 single point with Berry-phase polarisation, 3 runs (6 atoms, 432 k-points, spin-polarised): 22 to 27 s each on 4 vCPUs (AMD EPYC), summing to 73 s.", "r²SCAN+U+rVV10 single point with Berry-phase polarisation, 12 runs (6 atoms, spin-polarised): from 12 s (432 k-points) to 24 s (784 k-points) on 16 vCPUs (AMD EPYC), summing to 3.6 min.", "HSE06 single point (6 atoms, 96 k-points, spin-polarised): 89 s on 16 vCPUs (AMD EPYC).", "HSE06 DFPT permittivity and Born charges with their ground state (6 atoms, 96 k-points, spin-polarised): 15 min on 32 vCPUs (AMD EPYC).", "PBEsol+U single point, 9 runs (6 atoms, spin-polarised): from 6 s (48 k-points, light settings) to 16 s (432 k-points) on 4 vCPUs (AMD EPYC), summing to 74 s.", "PBEsol+U search for the lowest filling of the orbitals, 2 runs (6 atoms, 30 k-points, spin-polarised, light settings): 4 to 5 s each on 4 vCPUs (AMD EPYC).", "PBEsol+U single point with band energies (6 atoms, 432 k-points, bands at 242 k-points, spin-polarised): 13 s on 16 vCPUs (AMD EPYC).", "PBEsol+U single point with band energies, 2 runs (6 atoms, 432 k-points, spin-polarised): 14 s (bands at 10 k-points) and 16 s (bands at 37 k-points) on 4 vCPUs (AMD EPYC).", "PBEsol+U DFPT permittivity and Born charges with their ground state (6 atoms, 432 k-points, 900-point k-mesh for the density and further k-points of its own for the field's response, spin-polarised): 51 s on 16 vCPUs (AMD EPYC).", "Together these used 10 vCPU-hours."]}}